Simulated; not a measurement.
{"formula": "Ba3Ag4In7", "space_group": "C2/m", "property": "plasma frequency and Fermi velocity", "method": {"name": "r²SCAN", "program": "The DFT code and BoltzTraP2 26.3.1", "known_error": "In our tests on 28 metals, its plasma frequencies missed the measured ones by 13% in the median and were mostly too high, most of all in the magnets Fe and FeSn, at 1.7 and 2.6 times the measured."}, "notes": ["BoltzTraP2 interpolated the bands from 3333 irreducible k-points. The sums over the Fermi surface are at 300 K, without spin–orbit coupling. The plasma frequency is Drude's, unscreened. All electrons are taken to have one mean free path λ, which isn't calculated. Correlations that make electrons heavier are left out."], "values": {"plasma_frequency_eV": 3.08, "rms_fermi_velocity_1e5_m_per_s": 4.22, "resistivity_times_mean_free_path_1e-16_ohm_m2": 24.8, "lowest_plasma_frequency_eV": 2.4, "highest_plasma_frequency_eV": 3.45, "resistivity_times_mean_free_path_along_best_axis_1e-16_ohm_m2": 20.7, "resistivity_times_mean_free_path_along_worst_axis_1e-16_ohm_m2": 38.9}, "structure": {"cell": {"a": 17.635, "b": 4.919, "c": 10.596, "beta": 123.84}, "sites": [["Ba", "2a", 0, 0, 0], ["Ba", "4i", 0.3054, 0, 0.3081], ["Ag", "4i", 0.1279, 0, 0.8477], ["Ag", "4i", 0.3401, 0, 0.7112], ["In", "2c", 0, 0, 0.5], ["In", "4i", 0.147, 0, 0.4199], ["In", "4i", 0.325, 0, 0.9742], ["In", "4i", 0.5009, 0, 0.7118]], "relaxed_in": "r²SCAN", "starting_structure": "a calculated one from the Alexandria database"}, "ground_state": {"method": "r²SCAN", "program": "dft", "energy_above_hull_meV_per_atom": 60, "magnetic_order": "none"}, "notes_on_the_results": {"notes": ["The plasma frequency is 3.45 eV along b, 3.28 at 3° from the normal to the bc plane and 2.40 at 3° from c, with a root mean square of 3.08. On their own k-mesh, these sums have 0.56 states per eV and atom at the Fermi level.", "The resistivity times λ is 20.7 × 10⁻¹⁶ Ω m² along b, 21.4 normal to the bc plane and 38.9 along c, with a harmonic mean of 24.8."]}, "run_times": {"this_property": ["r²SCAN single point with band energies, 11 runs (14 atoms, 135 k-points): from 13 s (bands at 64 k-points) to 1.7 min (bands at 1,111 k-points) on 16 vCPUs (AMD EPYC), summing to 11 min.", "BoltzTraP2, band interpolation and Boltzmann transport, 4 runs (14 atoms, 7 bands): from 2 s (64 irreducible k-points) to 8 s (1,231 irreducible k-points) on 4 vCPUs (Intel Xeon), summing to 16 s.", "BoltzTraP2, band interpolation and Boltzmann transport (14 atoms, 7 bands, 3,333 irreducible k-points): 26 s on 32 vCPUs (Intel Xeon).", "Together these used 3.3 vCPU-hours."]}}